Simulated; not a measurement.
{"formula": "GeSiS3", "space_group": "P2_1/c", "property": "point defect", "of": {"defect": "Ga on Ge's site"}, "method": {"name": "HSE06 supercell at one k-point, with the atoms held where r²SCAN+rVV10 left them after a search in PBEsol, and corrected for its size", "program": "VASP 6.6.1, with our DFT code for the band gap and the permittivities, and pydefect 0.10.1 for the correction", "known_error": "Twenty donors' levels were 0.13 eV from measured ones on average, but the eight deeper than 0.1 eV were 0.3 off and the worst 1.2."}, "notes": ["Charges from +1 to −1 were calculated, in a supercell of 60 atoms whose images lie 10.5 Å apart. There, at one mean-value k-point, away from Γ, VASP relaxed ten defect structures with PBEsol, and then, with r²SCAN+rVV10, the best at each charge that the defect held. A relaxation stops, often at its first step in the second functional, once it is predicted to gain under 4 meV more in the first or 8 meV in the second, and that gain is counted. One that runs out of steps may have up to 50 meV left. The size correction (after Kumagai and Oba) uses a static permittivity of 5.9 to 14.5 by axis.", "Only the nearest neighbours are listed, so longer bonds may be left out.", "The remaining notes are on the crystal's structure and ground state.", "The gap in r²SCAN+rVV10 is typically 20 to 30% too narrow, by our tests."], "caution": "Some of these results are doubtful; see the notes after them.", "values": {"host_band_gap_eV": 2.9, "stable_charges": [1, 0, -1], "transition_levels": [{"charges": "+1/0", "above_valence_band_eV": 1.3, "below_conduction_band_eV": 1.6}, {"charges": "0/-1", "above_valence_band_eV": 1.41, "below_conduction_band_eV": 1.49}]}, "structure": {"cell": {"a": 7.05, "b": 10.491, "c": 6.562, "beta": 107.14}, "sites": [["Ge", "4e", 0.1244, 0.0429, 0.2774], ["Si", "4e", 0.3083, 0.7245, 0.4861], ["S", "4e", 0.0492, 0.664, 0.9], ["S", "4e", 0.2169, 0.5296, 0.4398], ["S", "4e", 0.5084, 0.7355, 0.8039]], "relaxed_in": "r²SCAN+rVV10", "starting_structure": "a calculated one from the Alexandria database"}, "ground_state": {"method": "r²SCAN+rVV10", "program": "our DFT code", "energy_above_hull_meV_per_atom": 26, "magnetic_order": "none"}, "notes_on_the_results": {"notes": ["VASP then ran HSE06 on three of the defect's structures and on the perfect cell, with the atoms held. Those are the states that were stable in r²SCAN or might become so, and the hybrid hasn't tested any other charge. The valence-band top is the perfect cell's highest level, moved by r²SCAN's step from its k-point to the true top, and the gap of 2.9 eV is HSE06's by our DFT code.", "As the Fermi level rises through the gap, the defect's charge goes from +1 to 0, then −1. (+1/0) lies 1.30 eV above the valence-band top and 1.60 eV below the conduction-band bottom. (0/−1) lies 1.41 eV above the valence-band top and 1.49 eV below the conduction-band bottom.", "Counting from the valence-band top, the study from r²SCAN+rVV10's energies, in the same gap, has (+1/0) at 1.12 eV; (0/−1) at 1.39 eV.", "At a charge of −1, it has 4 S at 2.68 to 3.03 Å, where Ge had 4 S at 2.41 to 3.02 Å, and lies 0.3 Å off the site. At a charge of 0, with one unpaired electron and 56% of the atoms' spin on one Ga, it has 3 S at 2.38 to 2.53 Å, where Ge had 3 S at 2.41 to 2.60 Å. At a charge of +1, it has 4 S at 2.25 to 2.50 Å, where Ge had 3 S at 2.41 to 2.60 Å, and lies 1.0 Å off the site.", "The charge 0 is stable by only 0.05 eV, which is within this method's error, so it may not be stable at all. HSE06 often makes so wide a gap too narrow, by a few tenths of an eV or, in the widest, by over 2 eV, so levels may lie further from one edge or both than is given, and one just inside the true gap may be missed."]}, "run_times": {"this_property": ["Our DFT code, r²SCAN single point, 2 runs (20 atoms): 10 s (24 k-points) and 17 s (90 k-points) on 4 vCPUs (Intel Xeon 6975P-C).", "Our DFT code, r²SCAN single point with band energies, 3 runs (20 atoms, 24 k-points): from 11 s (bands at 17 k-points) to 36 s (bands at 78 k-points) on 4 vCPUs, summing to 65 s.", "Our DFT code, r²SCAN single point with band energies (20 atoms, 48 k-points, bands at 4 k-points): 3 s on one H100 GPU.", "Our DFT code, HSE06 single point with band energies (20 atoms, 24 k-points, bands at 2 k-points): 3.9 min on 16 vCPUs (AMD EPYC).", "Our DFT code, r²SCAN DFPT Γ-point phonons, permittivity and Born charges with their ground state (20 atoms, 32 k-points, further k-points of its own for the field's response): 2.5 min on 4 vCPUs (AMD EPYC 9R45).", "pydefect, finite-size charge corrections, 11 runs: 2 to 3 s each on 4 vCPUs (AMD EPYC), summing to 28 s.", "Its runs, timed or not, include those on the perfect crystal, and the semilocal search for the defect's structures."]}}